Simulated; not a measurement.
{"formula": "LaP3O9·3H2O", "space_group": "P-6", "property": "band gap", "method": {"name": "HSE06, without phonons or spin–orbit coupling, but for the values that name the coupling", "program": "dft"}, "structure": {"cell": {"a": 6.699, "c": 6.183}, "sites": [["La", "1a", 0, 0, 0], ["H", "6l", 0.0411, 0.497, 0.1233], ["P", "3k", 0.3877, 0.2807, 0.5], ["O", "3j", 0.0335, 0.4043, 0], ["O", "3k", 0.476, 0.0988, 0.5], ["O", "6l", 0.2687, 0.2636, 0.2921]], "relaxed_in": "r²SCAN", "starting_structure": "a measured one from the Crystallography Open Database"}, "values": {"band_gap_eV": 7.39, "gap_type": "indirect", "valence_top_at": "M", "conduction_bottom_at": "Γ", "least_direct_gap_eV": 7.66, "least_direct_gap_at": "Γ", "band_gap_with_spin_orbit_eV": 7.31}, "ground_state": {"method": "r²SCAN", "program": "dft", "energy_above_hull_meV_per_atom": 32, "band_gap_eV": 5.84, "magnetic_order": "none"}, "notes_on_the_results": {"notes": ["The gap with spin–orbit coupling is HSE06's, less the 0.08 eV that the coupling takes from the gap in r²SCAN on this structure."], "on_the_method": {"known_error": "In our tests on 19 crystals other than halides to which it gave over 6 eV, HSE06 missed the measured gap, mostly an edge of absorption, by 0.65 eV on average, and was usually too narrow."}}, "run_times": {"this_property": ["HSE06 single point with band energies (22 atoms, 3×3×3 k-mesh, bands at 4 k-points): 15 s on 16 vCPUs (AMD EPYC).", "r²SCAN+SOC single point with band energies (22 atoms, 4×4×4 k-mesh, with a search for the band edges over many further k-points): 28 s on 16 vCPUs (AMD EPYC).", "Together these used 11 vCPU-minutes.", "Of these, the runs added for a study of the band edges with spin–orbit coupling (methods run: r²SCAN+SOC) used 7.5 vCPU-minutes.", "A calculation may also rest on runs that weren't added for it."]}}